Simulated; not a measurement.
{"material": "amorphous Al₀.₆Ca₀.₄O₁.₃ on Ge", "family": "amorphous insulators on silicon, germanium and other cubic channels", "design": {"channel": "Ge", "host": "Al", "guest": "Ca", "share": 0.4, "nitrogen": 0}, "what": "one cell of amorphous Al₀.₆Ca₀.₄O₁.₃", "formula": "Al30Ca20O65", "method": "Quenched from the melt with the learned potential PET-MAD, which also gave the vibrations, and relaxed with its cell in r²SCAN (our DFT code). The gap with vibrations is from one snapshot, so its difference from the gap at rest is noisy. A gap is at Γ. It passes over one filled level for every 20 anions, and up to as many empty ones that are spread over fewer than ten atoms. Our DFT code is version 0.2.0, and VASP is version 6.6.1, in our patched build r10. PET-MAD gives forces in two ways, as the gradient of its energy and by a quicker direct prediction, which needn't agree with it. This cell was quenched with the gradient, and the glasses in the method's own check against measurements with the direct forces. The optical permittivity is from r²SCAN in VASP.", "check_against_measurements": {"summary": "This method failed its check, against internal photoemission from one group on 12 channels and photoemission from seven groups on silicon. Between channels, a change in the insulator's conduction edge over the channel's valence edge was 0.68 eV off (root mean square), where 0.5 was allowed and predicting no change gives 0.70. A change of insulator was 0.69 eV off for electrons, against 0.64, and 0.87 for holes, against 0.92. Without silica, both were about twice as far off as predicting no change. Against internal photoemission, the conduction edges of insulators other than silica lay 0.5 eV too low on silicon, on average, and 0.5 eV too high on germanium. Barriers for holes were 0.7 eV too high on average, and Al₂O₃'s and HfO₂'s on silicon 0.9 to 2.3 eV too high. Nine of the alloy channels weren't compared, SiGe among them. The channel's gap, which the barrier for electrons subtracts, is unchecked, as are the density, the permittivity and the bonds.", "properties": {}}, "caveats": ["By our own rule, a cell is partly crystallised if its cations' strongest Bragg peak is over half a perfect crystal's. Glassy ones have 0.15 to 0.4 of it, and some lie between.", "The hybrid's gaps of these glasses can miss those of real films by about 2 eV either way. Silica's is 9.9 eV against a measured 8.9 (Afanas'ev and Stesmans, 2000)."], "quench_ps": 13.8, "partly_crystallised": false, "density_g_cm3": 2.855, "optical_permittivity_zz": 2.789, "gap_ev": {"r2scan": 4.007, "hse06": 5.031, "dielectric_dependent_pbe0": 6.792, "dielectric_dependent_pbe0_with_vibrations": 6.761}, "cations": {"Al": {"anions_around": 4.133, "median_bond_angstrom": 1.769}, "Ca": {"anions_around": 5.9, "median_bond_angstrom": 2.413}}, "largest_force_left_ev_angstrom": 0.025, "structure_from_learned_potential": {"lattice_angstrom": [[11.532, 0.0, 0.0], [0.0, 11.532, 0.0], [0.0, 0.0, 11.532]], "sites_fractional": [["Ca", 0.2632, 0.3383, 0.6789], ["Al", 0.6117, 0.9611, 0.7415], ["Al", 0.8623, 0.5738, 0.4578], ["Al", 0.1867, 0.5721, 0.5771], ["Al", 0.3911, 0.8836, 0.9177], ["O", 0.7753, 0.3032, 0.0221], ["O", 0.2924, 0.1489, 0.7339], ["O", 0.6311, 0.8571, 0.6261], ["Al", 0.4711, 0.6857, 0.0986], ["Ca", 0.2866, 0.3599, 0.061], ["O", 0.079, 0.2659, 0.6296], ["O", 0.638, 0.523, 0.1564], ["Al", 0.3207, 0.8093, 0.2045], ["O", 0.7805, 0.9372, 0.8138], ["O", 0.7936, 0.7391, 0.9431], ["O", 0.1113, 0.2209, 0.3767], ["O", 0.8315, 0.7372, 0.6913], ["O", 0.7135, 0.5269, 0.9291], ["O", 0.54, 0.8844, 0.8566], ["Al", 0.0847, 0.7168, 0.4207], ["O", 0.2217, 0.9488, 0.1724], ["Al", 0.1216, 0.4827, 0.8555], ["Al", 0.3431, 0.7628, 0.4472], ["Al", 0.7396, 0.1583, 0.0413], ["Ca", 0.4808, 0.1695, 0.0807], ["Ca", 0.908, 0.3592, 0.6856], ["Ca", 0.7171, 0.5655, 0.7302], ["O", 0.8897, 0.5461, 0.6143], ["O", 0.4414, 0.3691, 0.202], ["Al", 0.4084, 0.1328, 0.6377], ["O", 0.8656, 0.0508, 0.2727], ["Ca", 0.9799, 0.0059, 0.4343], ["Al", 0.0019, 0.1345, 0.6508], ["O", 0.4123, 0.6765, 0.24], ["O", 0.1121, 0.572, 0.9794], ["O", 0.3229, 0.848, 0.5702], ["O", 0.7618, 0.482, 0.386], ["Ca", 0.5009, 0.9529, 0.482], ["O", 0.7378, 0.2633, 0.3174], ["Ca", 0.3986, 0.551, 0.8379], ["O", 0.7087, 0.3471, 0.7787], ["Al", 0.2106, 0.0863, 0.0996], ["O", 0.6737, 0.1119, 0.9135], ["Al", 0.982, 0.6564, 0.6823], ["Al", 0.6816, 0.3766, 0.9266], ["O", 0.2541, 0.4107, 0.8603], ["O", 0.4882, 0.2631, 0.6558], ["O", 0.6966, 0.1039, 0.6872], ["O", 0.0788, 0.8547, 0.3576], ["Al", 0.101, 0.8556, 0.2069], ["Al", 0.0771, 0.3238, 0.4853], ["O", 0.4792, 0.4627, 0.4499], ["O", 0.178, 0.4364, 0.5032], ["O", 0.9855, 0.6144, 0.3734], ["O", 0.1812, 0.7306, 0.1769], ["O", 0.8587, 0.5872, 0.1185], ["Al", 0.6369, 0.2595, 0.678], ["Ca", 0.2656, 0.0758, 0.3501], ["O", 0.4728, 0.6922, 0.4882], ["O", 0.8715, 0.0866, 0.0238], ["O", 0.5394, 0.5812, 0.6927], ["O", 0.5436, 0.3456, 0.9866], ["O", 0.9869, 0.4097, 0.8595], ["O", 0.9233, 0.158, 0.784], ["O", 0.1046, 0.5534, 0.717], ["Ca", 0.1706, 0.8733, 0.6826], ["Ca", 0.0501, 0.5487, 0.1817], ["O", 0.4331, 0.5532, 0.0322], ["Al", 0.7301, 0.1141, 0.294], ["Al", 0.4596, 0.5574, 0.5652], ["Al", 0.8592, 0.806, 0.8255], ["O", 0.3932, 0.0426, 0.9621], ["O", 0.2299, 0.6564, 0.4318], ["O", 0.936, 0.3734, 0.4685], ["Ca", 0.1756, 0.7546, 0.9577], ["O", 0.887, 0.1525, 0.5451], ["O", 0.185, 0.3998, 0.2171], ["Al", 0.5205, 0.4465, 0.1019], ["Ca", 0.5312, 0.2792, 0.4269], ["Al", 0.9476, 0.0382, 0.1455], ["Ca", 0.6071, 0.6078, 0.3486], ["O", 0.0736, 0.013, 0.6076], ["O", 0.3597, 0.8754, 0.3412], ["O", 0.31, 0.1687, 0.1763], ["Ca", 0.4579, 0.7737, 0.6901], ["O", 0.3958, 0.129, 0.483], ["O", 0.6555, 0.103, 0.1573], ["O", 0.2399, 0.9306, 0.8611], ["O", 0.0781, 0.7115, 0.5751], ["O", 0.9926, 0.8982, 0.1165], ["O", 0.9769, 0.3473, 0.1597], ["O", 0.3503, 0.7397, 0.851], ["Al", 0.793, 0.3397, 0.4369], ["Al", 0.7943, 0.0888, 0.8201], ["Al", 0.0884, 0.2786, 0.2349], ["Ca", 0.7995, 0.4119, 0.1926], ["O", 0.1839, 0.1573, 0.9646], ["O", 0.3251, 0.551, 0.6383], ["O", 0.6596, 0.0721, 0.4263], ["O", 0.389, 0.8155, 0.063], ["O", 0.6981, 0.3051, 0.5488], ["O", 0.4855, 0.0112, 0.6724], ["O", 0.615, 0.7341, 0.0892], ["Al", 0.7615, 0.0679, 0.5444], ["Al", 0.7204, 0.6251, 0.0566], ["O", 0.0049, 0.7497, 0.8147], ["O", 0.8272, 0.9319, 0.5286], ["Al", 0.275, 0.0805, 0.868], ["Ca", 0.3229, 0.4909, 0.3232], ["Al", 0.7617, 0.8032, 0.5687], ["Ca", 0.9868, 0.2502, 0.9752], ["Ca", 0.6773, 0.8934, 0.9976], ["Ca", 0.9202, 0.58, 0.9428], ["O", 0.7597, 0.6928, 0.4668], ["O", 0.0725, 0.1328, 0.1625]]}, "structure_after_r2scan": {"lattice_angstrom": [[11.73, -0.216, 0.124], [-0.216, 11.583, 0.3], [0.124, 0.3, 11.362]], "sites_fractional": [["Ca", 0.2583, 0.329, 0.6879], ["Al", 0.6006, 0.9633, 0.7318], ["Al", 0.8624, 0.5912, 0.4544], ["Al", 0.2006, 0.5556, 0.5738], ["Al", 0.3919, 0.8787, 0.9099], ["O", 0.7682, 0.3023, 0.0267], ["O", 0.2979, 0.1454, 0.7179], ["O", 0.6299, 0.8636, 0.6214], ["Al", 0.4636, 0.6801, 0.1037], ["Ca", 0.2965, 0.3614, 0.0679], ["O", 0.0768, 0.2681, 0.6347], ["O", 0.6423, 0.5093, 0.1629], ["Al", 0.3149, 0.8091, 0.1973], ["O", 0.7923, 0.9347, 0.8228], ["O", 0.7875, 0.7355, 0.9545], ["O", 0.1137, 0.2138, 0.3783], ["O", 0.8152, 0.7287, 0.7004], ["O", 0.7103, 0.524, 0.9294], ["O", 0.5403, 0.8801, 0.8529], ["Al", 0.0797, 0.7351, 0.429], ["O", 0.2247, 0.9514, 0.1559], ["Al", 0.12, 0.4917, 0.8485], ["Al", 0.3399, 0.7658, 0.4457], ["Al", 0.7424, 0.1552, 0.0529], ["Ca", 0.4877, 0.1467, 0.0608], ["Ca", 0.9066, 0.3594, 0.6788], ["Ca", 0.7123, 0.5484, 0.7197], ["O", 0.8939, 0.5517, 0.609], ["O", 0.4427, 0.3678, 0.232], ["Al", 0.4124, 0.1317, 0.6197], ["O", 0.8698, 0.0661, 0.2851], ["Ca", 0.9877, 0.0081, 0.4459], ["Al", 0.9966, 0.1362, 0.6611], ["O", 0.39, 0.6714, 0.2414], ["O", 0.1061, 0.5718, 0.975], ["O", 0.3238, 0.8508, 0.5656], ["O", 0.7759, 0.4905, 0.3826], ["Ca", 0.5011, 0.9552, 0.4708], ["O", 0.737, 0.2699, 0.3305], ["Ca", 0.4, 0.5479, 0.8432], ["O", 0.6906, 0.3403, 0.79], ["Al", 0.2071, 0.0904, 0.087], ["O", 0.6746, 0.098, 0.9319], ["Al", 0.9765, 0.6657, 0.6767], ["Al", 0.6728, 0.3748, 0.9359], ["O", 0.2451, 0.4143, 0.8628], ["O", 0.5015, 0.2557, 0.6338], ["O", 0.6942, 0.099, 0.6952], ["O", 0.0963, 0.8723, 0.3561], ["Al", 0.1015, 0.863, 0.2027], ["Al", 0.0829, 0.3173, 0.4831], ["O", 0.4948, 0.4723, 0.4502], ["O", 0.1902, 0.4271, 0.4973], ["O", 0.987, 0.6345, 0.3706], ["O", 0.173, 0.737, 0.1707], ["O", 0.8584, 0.5841, 0.1195], ["Al", 0.6416, 0.2574, 0.6771], ["Ca", 0.2691, 0.0752, 0.3369], ["O", 0.4658, 0.6965, 0.4859], ["O", 0.8742, 0.0958, 0.0336], ["O", 0.5384, 0.5862, 0.6942], ["O", 0.5354, 0.341, 0.0017], ["O", 0.9867, 0.4164, 0.848], ["O", 0.9144, 0.1649, 0.791], ["O", 0.1109, 0.5727, 0.7016], ["Ca", 0.1671, 0.8752, 0.6734], ["Ca", 0.05, 0.5509, 0.184], ["O", 0.4335, 0.5433, 0.0449], ["Al", 0.7346, 0.1214, 0.3067], ["Al", 0.4651, 0.5587, 0.5653], ["Al", 0.8534, 0.7995, 0.8287], ["O", 0.3958, 0.0369, 0.9398], ["O", 0.2163, 0.6654, 0.4533], ["O", 0.95, 0.3707, 0.457], ["Ca", 0.1718, 0.7509, 0.9523], ["O", 0.8883, 0.149, 0.5527], ["O", 0.186, 0.3997, 0.2181], ["Al", 0.5209, 0.438, 0.1183], ["Ca", 0.532, 0.2913, 0.4097], ["Al", 0.9478, 0.0459, 0.1559], ["Ca", 0.6183, 0.6064, 0.3449], ["O", 0.0719, 0.0214, 0.623], ["O", 0.3586, 0.8757, 0.3297], ["O", 0.3148, 0.1728, 0.1489], ["Ca", 0.4562, 0.7723, 0.6854], ["O", 0.4003, 0.1282, 0.464], ["O", 0.656, 0.1068, 0.1752], ["O", 0.244, 0.9181, 0.8505], ["O", 0.0377, 0.7622, 0.5708], ["O", 0.986, 0.9078, 0.1298], ["O", 0.9789, 0.3456, 0.1558], ["O", 0.3529, 0.7312, 0.8541], ["Al", 0.8047, 0.3492, 0.4387], ["Al", 0.7906, 0.0834, 0.8304], ["Al", 0.0856, 0.2789, 0.2351], ["Ca", 0.8041, 0.4073, 0.1904], ["O", 0.1777, 0.1392, 0.9431], ["O", 0.3316, 0.5315, 0.6386], ["O", 0.6652, 0.0709, 0.4401], ["O", 0.3956, 0.8144, 0.0607], ["O", 0.7277, 0.3257, 0.5687], ["O", 0.4792, 0.0077, 0.6617], ["O", 0.61, 0.7197, 0.1029], ["Al", 0.7665, 0.059, 0.553], ["Al", 0.7201, 0.6208, 0.0589], ["O", 0.9934, 0.7403, 0.8167], ["O", 0.8318, 0.9286, 0.5344], ["Al", 0.2748, 0.0687, 0.8534], ["Ca", 0.3245, 0.4861, 0.3283], ["Al", 0.7572, 0.8015, 0.5737], ["Ca", 0.9913, 0.2523, 0.9676], ["Ca", 0.6728, 0.8816, 0.9964], ["Ca", 0.9155, 0.5737, 0.9403], ["O", 0.7531, 0.6952, 0.4701], ["O", 0.0789, 0.1378, 0.1607]]}, "run_times": ["r²SCAN and HSE06 on the channel's crystal in our DFT code (8 atoms): 44 s on 16 vCPUs (Intel Xeon).", "melt and quench of the insulator on the channel with PET-MAD, 10 runs (249 atoms): 750 to 1,465 s each on 16 vCPUs (AMD EPYC, Intel Xeon).", "r²SCAN relaxation of the stack in our DFT code, 10 runs (249 atoms): 299 to 628 s each on 16 vCPUs (AMD EPYC, Intel Xeon).", "melt, quench and vibrations of the glass with PET-MAD, on its energy's gradient, 6 runs (115 atoms): 3,771 to 4,023 s each on 4 vCPUs (AMD EPYC).", "r²SCAN relaxation of the glass in our DFT code, 6 runs (115 atoms): 104 to 429 s each on 16 vCPUs (AMD EPYC, Intel Xeon).", "levels of the glass in our DFT code, once with HSE06 and twice with dielectric-dependent PBE0, 6 runs (115 atoms): 161 to 285 s each on 16 vCPUs (AMD EPYC, Intel Xeon)."]}